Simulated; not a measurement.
{"formula": "Co2Ir", "space_group": "Pnma", "property": "electric field gradients and quadrupole couplings", "method": {"name": "r²SCAN", "program": "dft", "known_error": "These runs use the DFT code's usual PAW data, as the ground state did."}, "notes": ["The gradients are for atoms at rest. Vzz is the tensor's principal value of largest size. A coupling is the size of eQVzz/h, for the isotope's tabulated quadrupole moment Q (Stone, IAEA, INDC(NDS)-0833, 2021). A site's number counts its element's sites in the structure's order.", "Spin–orbit coupling is left out, which can move the gradients at and beside Ir. In our tests it moved some heavy elements' by next to nothing, and Bi's in Bi₂Se₃ by over half.", "The gradients are those of the magnetic state, whose order, uneven filling of the orbitals or slight distortion can give a site a gradient or an asymmetry that the structure's symmetry forbids. Where it makes a site's atoms differ, the largest is given. An NQR line leaves out the hyperfine field of that order, which would split it.", "The remaining notes are on the crystal's structure and ground state.", "r²SCAN puts the magnetic metals Cr, Fe and Co too low in energy beside many of their compounds, so one that has been made can seem unstable, most of all where that element is among its competing phases.", "The magnetic orders were compared without spin–orbit coupling, which is strong on Ir, and can change which is lowest.", "r²SCAN can give a metal moments that are too large, or that the real one lacks, and can choose the wrong order."], "caution": "Some of these results are doubtful; see the notes after them.", "values": {"sites": {"Co1": {"Vzz_1e21_V_per_m2": 0.82, "asymmetry": 0.48, "isotope": "59Co", "quadrupole_coupling_size_MHz": 8.32, "highest_NQR_line_MHz": 1.74}, "Co2": {"Vzz_1e21_V_per_m2": -1.18, "asymmetry": 0.66, "isotope": "59Co", "quadrupole_coupling_size_MHz": 12.0, "highest_NQR_line_MHz": 2.44}, "Ir": {"Vzz_1e21_V_per_m2": 2.77, "asymmetry": 0.7, "Vzz_axis": "at 57° to its shortest bond (to Co)", "isotope": "191Ir", "quadrupole_coupling_size_MHz": 54.6, "highest_NQR_line_MHz": 29.4}}}, "structure": {"cell": {"a": 5.185, "b": 3.672, "c": 7.763}, "sites": [["Co", "4c", 0.1231, 0.25, 0.0826], ["Co", "4c", 0.119, 0.25, 0.7504], ["Ir", "4c", 0.134, 0.25, 0.4126]], "relaxed_in": "r²SCAN", "starting_structure": "a calculated one from the Alexandria database"}, "ground_state": {"method": "r²SCAN", "program": "dft", "energy_above_hull_meV_per_atom": 47, "magnetic_order": "ferromagnetic"}, "notes_on_the_results": {"notes": ["By Löwdin's projections in the DFT code, Ir's d orbitals hold 8.11 electrons, and dxy + dx²−y² − (dxz + dyz)/2 − dz² is −0.06, with z along the axis of Vzz. These counts move charge from anions to cations, so they compare only between sites with like neighbours, and to about 0.03 electron. A positive imbalance makes Vzz more positive, but uneven p orbitals, which aren't counted, often outweigh it.", "The gradient at Ir is less sure than the known error says.", "At Co1 and Co2, a coarser mesh of k-points may change the gradient by up to a quarter, or by 0.04 × 10²¹ V/m² where it is small.", "The remaining notes are on the crystal's structure and ground state.", "Another structure of this formula, one from Alexandria in space group Cm, lies 25 meV per atom below the crystal."]}, "run_times": {"this_property": ["r²SCAN single point with electric field gradients (12 atoms, 1,248 k-points, spin-polarised): 2.2 min on 16 vCPUs (Intel Xeon).", "r²SCAN single point with electric field gradients on a coarser k-mesh as a check (12 atoms, 600 k-points, spin-polarised): 4.2 min on 4 vCPUs (Intel Xeon).", "r²SCAN single point (12 atoms, 600 k-points, spin-polarised): 1.7 min on 16 vCPUs (Intel Xeon).", "Together these used 79 vCPU-minutes."]}}